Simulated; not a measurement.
{"formula": "NbV3Ga2C2", "space_group": "P3m1", "property": "Bader charges", "method": {"name": "r²SCAN, with Bader's analysis of the density", "program": "our DFT code", "known_error": "In our tests on over 100 crystals, our DFT code's and VASP's mean charges of an element differed by 0.01 e in the median, and by about 0.3 e at most, in perchlorates, where our DFT code's match a calculation with all the electrons."}, "notes": ["A Bader charge is not an oxidation state: in a salt it's usually smaller, and in an alloy it also counts how the atoms share the space.", "Our own script averages the atoms' charges, and gives any maximum of the density on a bond between two like atoms of a non-metal or metalloid to those atoms.", "Electrons between the atoms, as in an electride, count as an atom's unless the density has a maximum there."], "structure": {"cell": {"a": 2.98, "c": 12.989}, "sites": [["Nb", "1a", 0, 0, 0], ["V", "1a", 0, 0, 0.3328], ["V", "1b", "1/3", "2/3", 0.4974], ["V", "1b", "1/3", "2/3", 0.8174], ["Ga", "1a", 0, 0, 0.6574], ["Ga", "1b", "1/3", "2/3", 0.1728], ["C", "1c", "2/3", "1/3", 0.415], ["C", "1c", "2/3", "1/3", 0.8975]], "relaxed_in": "r²SCAN", "starting_structure": "a calculated one from the Open Quantum Materials Database"}, "values": {"mean_charges_e": {"Nb": 1.17, "V": 1.24, "Ga": -0.64, "C": -1.8}, "mean_basin_volumes_Å3": {"Nb": 13.3, "V": 9.5, "Ga": 18.3, "C": 10.7}}, "ground_state": {"method": "r²SCAN", "program": "our DFT code", "energy_above_hull_meV_per_atom": 26, "magnetic_order": "none"}, "run_times": {"this_property": ["Our DFT code, r²SCAN single point with Bader charges (8 atoms, 1,156 k-points): 34 s on 4 vCPUs (AMD EPYC)."]}}